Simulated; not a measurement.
{"reaction": "[Fe(H₂O)₆]³⁺ + C₄H₂O₄²⁻ ⇌ [Fe(C₄H₂O₄)(H₂O)₄]⁺ + 2 H₂O", "what": "Binding of C₄H₂O₄²⁻, to give Fe(III) with 1 × maleate, at a net charge of +1", "ligand": {"name": "maleate", "as_a_neutral_molecule": "C₄H₄O₄", "SMILES_without_its_movable_protons,_and_with_its_donors_numbered": "[O-:1]C(=[O:2])/C=C\\C([O-:3])=[O:4]"}, "about": "An equilibrium in water at 25 °C and infinite dilution, of the sort that decides what wet etches, cleans and polishes dissolve and keep in solution. A complex here has one central atom, and is given in its lowest form found, with whatever number of bound waters that has. Ions and ligands are crossed to fill series, so many of these species would really precipitate, polymerise or react further, or form too slowly to be seen, and none of that is considered.", "series": ["Binding of C₄H₂O₄²⁻, to give M(III) with 1 × maleate, at a net charge of +1", "Binding of L, with a charge of −2, to give Fe(III) with 1 × L, at a net charge of +1", "Binding of C₄H₂O₄²⁻, to give Fe(III) with n × maleate, at a net charge of +3 − 2n"], "method": {"solvent": "There are two models of the water, both inside a continuum. The fuller one gives each solute 12 explicit outer waters, beyond any that are bound to its centre. The other has no outer waters. The continuum has no hydrogen bonds, and hydrates small or highly charged ions too weakly, so without outer waters a reaction that neutralises charge is often too favourable by many powers of ten.", "structures": "The learned potential OrbMol-v2, with a cheap continuum and corrections from DFT, searched the number of bound waters, the donors, the protons' places, the shape and the conformation. The lowest forms were then relaxed in B3LYP-D4 by PySCF, in C-PCM water with SMD's radii, with def2-SVP on H to F, def2-TZVP on heavier atoms (less the main groups' f functions), and diffuse functions on N, chalcogens and halogens. They were ranked by their free energy in ωB97M-V, the main method, less 8 kJ/mol for each bound water, which is our estimate of its gain from outer waters. The lowest was given outer waters, as were any close second and any likely form with one or two more bound waters, which may last only among outer ones. The lowest of those was then taken, by that method and the potential's vibrations, or by DFT's own where those were in doubt. It's used in every method. The model with no outer waters uses the form from which that cluster was begun, which needn't be its own lowest. Except under its clusters, a species is described below as it is with no outer waters.", "outer_waters": "The learned potential searched about 250 arrangements of the outer waters on that form, and B3LYP-D4 relaxed the whole of the likeliest cluster in which the solute keeps its protons and ligands. Its vibrations are from one-sided differences of DFT's forces, less the potential's estimate of their anharmonic error. A solute X has the chemical potential of X(H₂O)₁₂, less that of (H₂O)₁₂ at a twelfth of the liquid's concentration. One minimum so stands for the liquid's many arrangements. Bound waters may come off as it relaxes, which leaves more than 12 outer ones, and those further ones are subtracted at water's own chemical potential. The solute's conformation isn't searched again among the waters, so it may keep an inner hydrogen bond that they would really open. A free ligand, or an ion with only water's ligands, usually has the mean of two or three independent searches. Any CCSD(T) value with outer waters is ωB97M-V's, plus what CCSD(T) changes in the reaction without them, in which each proton is for this counted as H₃O⁺ less H₂O. There is none if a species has another form among the waters.", "free_energies": "All methods share the terms for nuclear motion: a rigid rotor with B3LYP-D4's unscaled harmonic vibrations, from differences of its forces, with Grimme's free-rotor entropy for modes under about 100 cm⁻¹. Small imaginary wavenumbers, which waters' nearly free turns often give, count as real. The terms include the spin's multiplicity and the symmetry number, which for a complex and its clusters is that of its donors on the nearest ideal polyhedron, halved if it's chiral and its ligand isn't. A linear complex has the whole molecule's, if that is larger. Other forms, conformers and orbital degeneracy aren't counted. Solutes are at 1 mol/L, and water is the pure liquid.", "stand_ins": "So it searched again, with a closed-shell element standing in for the centre, for the forms of [Fe(C₄H₂O₄)(H₂O)₄]⁺. DFT relaxed both results with the real element, and the second was taken if it was clearly lower or a new form.", "energies": "Final energies are single points by PySCF, in the def2-TZVPD basis with density fitting, in SMD's continuum of water at 25 °C, with SMD18's radii for Br and I and at least 2 Å for each metal. Elements past Kr have def2's scalar-relativistic core potentials, and there is no other relativity, no spin–orbit coupling and no counterpoise correction. The second continuum is C-PCM, with 1.2 times the van der Waals radii (1.32 Å for H, and at least 2.4 Å for metals) and no surface tensions. The values in a vacuum are on the same structures. There most ions with two or more negative charges don't bind their last electrons, which only the basis holds in. Open shells are unrestricted. Several fillings of the centre's open shell were tried where its levels lie close.", "water": "With outer waters, a water molecule's chemical potential is the step from (H₂O)₁₂ to (H₂O)₁₃, by the means of about 16 searches of each. Without them, it's that of one molecule in the continuum, at 55.34 mol/L.", "properties": "Charges, spins and Wiberg's bond orders are of ωB97M-V's orbitals in SMD, in intrinsic atomic orbitals that are built on the free atoms' Hartree–Fock orbitals. The frontier levels are that calculation's too, where the lowest empty one is often a diffuse state, and the dipole is about the centre of mass.", "tests": "Of 464 species that were searched again with twice the starts, 13 came out over 14 kJ/mol lower with outer waters, which is 2.5 powers of ten in a constant, and 13 as much higher. The largest fall was 25 kJ/mol. Of 925 searches of outer waters on ions that had several, 1 ended over 25 kJ/mol above their middle one, or the lower of two. Such a stray is left out, but wouldn't be noticed in a complex with a ligand, which nearly always has only one. In 189 reactions with no outer waters, ωB97M-V/def2-QZVPPD was 2.9 kJ/mol from the main method on average (4.2% of their free energies' mean size). In 189 reactions with no outer waters, ωB97M-V by Psi4 was 0.9 kJ/mol from the main method on average (1.3% of their free energies' mean size).", "runs": "The runs below include those on rival forms, whose warnings needn't apply to the forms that are used."}, "results": [{"model": "with 12 outer waters", "equation": "[Fe(H₂O)₆]³⁺ + C₄H₂O₄²⁻ ⇌ [Fe(C₄H₂O₄)(H₂O)₄]⁺ + 2 H₂O", "known_error": "Against 553 binding constants that were measured, or follow from measured constants, ωB97M-V's values with 12 outer waters were 2.5 powers of ten off on average (50% of their mean size), with a mean error of +1.8. The other methods' average misses were: PBE0-D3(BJ) 3.3, r²SCAN-D4 2.9, CCSD(T) 2.5 (on 131). Between like-charged cases that differ only in the ion or the ligand, the 2741 changes were off by 67% of their measured mean size, and 92% of the 1754 of a power of ten or more had the right sign. Within one oxidation state, the 2708 changes were off by 67% of their measured mean size, and 92% of the 1736 of a power of ten or more had the right sign. The check of ωB97M-V, whose marks were 2 powers of ten, 50% and 85%, was missed. For the 172 with a ligand that we class, like this one, as binding by two donors, the mean error was +2.3, with a standard deviation of 1.8. For the 22 with this case's charges, the mean error was +1.6, with a standard deviation of 1.7. For the 19 with this ion, the mean error was +2.4, with a standard deviation of 4.2. For the 2 with this ligand, the mean error was +2.3.", "scatter": "Independent searches of one solute's outer waters scatter by about 6 kJ/mol, which here is a standard deviation of about 1.3 in the value.", "log₁₀ K of binding": {"ωB97M-V": 7.9, "PBE0-D3(BJ)": 9.8, "r²SCAN-D4": 9.2}, "agreement": "The 3 methods agree in sign, and span 1.9, or 24% of ωB97M-V's value. They share the structures and the model of the water, whose errors aren't in that spread."}, {"model": "with no outer waters", "equation": "[Fe(H₂O)₆]³⁺ + C₄H₂O₄²⁻ ⇌ [Fe(C₄H₂O₄)(H₂O)₄]⁺ + 2 H₂O", "known_error": "Against 553 binding constants that were measured, or follow from measured constants, ωB97M-V's values with no outer waters were 9.3 powers of ten off on average (185% of their mean size), with a mean error of +9.3. The other methods' average misses were: PBE0-D3(BJ) 10.0, r²SCAN-D4 10.1, LC-ωPBE-D3(BJ) 10.4, CCSD(T) 9.1 (on 188). Between like-charged cases that differ only in the ion or the ligand, the 2741 changes were off by 121% of their measured mean size, and 93% of the 1754 of a power of ten or more had the right sign. Within one oxidation state, the 2708 changes were off by 120% of their measured mean size, and 93% of the 1736 of a power of ten or more had the right sign. The check of ωB97M-V, whose marks were 2 powers of ten, 50% and 85%, was missed. For the 172 with a ligand that we class, like this one, as binding by two donors, the mean error was +9.8, with a standard deviation of 4.6. For the 22 with this case's charges, the mean error was +14.4, with a standard deviation of 6.3. For the 19 with this ion, the mean error was +18.2, with a standard deviation of 9.7. For the 2 with this ligand, the mean error was +9.7.", "log₁₀ K of binding": {"ωB97M-V": 24.5, "PBE0-D3(BJ)": 25.6, "r²SCAN-D4": 26.5, "LC-ωPBE-D3(BJ)": 25.1}, "agreement": "The 4 methods agree in sign, and span 2.0, or 8% of ωB97M-V's value. They share the structures and the model of the water, whose errors aren't in that spread.", "in_another_continuum": {"ωB97M-V in C-PCM": 38.3}}], "free_energy's_parts_kJ_per_mol": {"ωB97M-V energy in a vacuum": -2471.4, "ωB97M-V SMD solvation": 2341.0, "B3LYP-D4 nuclear motion, with spin and symmetry": -9.2, "total with no outer waters": -139.6, "ωB97M-V change to the model with outer waters": 94.5, "total with 12 outer waters": -45.1}, "species": [{"species": "[Fe(H₂O)₆]³⁺", "spin": "sextet", "spins_tried": ["sextet"], "ωB97M-V_⟨S²⟩": 8.754, "coordination_number": 6, "shape": "octahedral", "bonds_to_the_centre": [{"donor": "H₂O", "B3LYP-D4_lengths_Å": [2.031, 2.032, 2.033, 2.034, 2.035, 2.036], "ωB97M-V_bond_orders": [0.27, 0.26, 0.27, 0.27, 0.27, 0.27]}], "ωB97M-V_charges_e": {"Fe": 2.03, "H₂O, on average": 0.16}, "ωB97M-V_spin_on_the_centre": 4.42, "most_positive_proton": {"on": "O", "ωB97M-V_charge_e": 0.46, "B3LYP-D4_bond_length_Å": 0.974}, "ωB97M-V_levels_eV": {"highest filled": -12.939, "lowest empty": -2.692}, "ωB97M-V_dipole_D": 3.85, "ωB97M-V_SMD_solvation_energy_kJ_per_mol": -1959.8, "B3LYP-D4_zero_point_energy_kJ_per_mol": 389.2, "symmetry_number": 24, "searched": {"relaxations by the learned potential": 264, "constitutions ranked by DFT": 7, "forms that DFT began to relax": 4}, "its_clusters_with_outer_waters": [{"hydrogen_bonds_given_to_the_outer_waters": 12, "hydrogen_bonds_taken_from_them": 2, "ωB97M-V_charge_on_them_e": 1.03, "B3LYP-D4_bonds_to_the_centre_Å": {"H₂O": [2.023, 2.024, 2.038, 2.044, 2.055, 2.057]}, "ωB97M-V_chemical_potential_less_that_with_no_outer_waters_kJ_per_mol": -102.1}, {"hydrogen_bonds_given_to_the_outer_waters": 12, "hydrogen_bonds_taken_from_them": 1, "ωB97M-V_charge_on_them_e": 1.04, "B3LYP-D4_bonds_to_the_centre_Å": {"H₂O": [2.01, 2.022, 2.025, 2.03, 2.066, 2.083]}, "ωB97M-V_chemical_potential_less_that_with_no_outer_waters_kJ_per_mol": -101.3}, {"hydrogen_bonds_given_to_the_outer_waters": 12, "hydrogen_bonds_taken_from_them": 1, "ωB97M-V_charge_on_them_e": 1.06, "B3LYP-D4_bonds_to_the_centre_Å": {"H₂O": [2.021, 2.022, 2.025, 2.046, 2.066, 2.074]}, "ωB97M-V_chemical_potential_less_that_with_no_outer_waters_kJ_per_mol": -102.6}]}, {"species": "C₄H₂O₄²⁻", "spin": "singlet", "ωB97M-V_most_negative_donor's_charge_e": -0.79, "ωB97M-V_levels_eV": {"highest filled": -9.112, "lowest empty": 1.179}, "ωB97M-V_dipole_D": 7.71, "ωB97M-V_SMD_solvation_energy_kJ_per_mol": -893.0, "B3LYP-D4_zero_point_energy_kJ_per_mol": 148.7, "symmetry_number": 1, "searched": {"relaxations by the learned potential": 176, "constitutions ranked by DFT": 1, "forms that DFT began to relax": 2}, "its_clusters_with_outer_waters": [{"hydrogen_bonds_given_to_the_outer_waters": 0, "hydrogen_bonds_taken_from_them": 9, "ωB97M-V_charge_on_them_e": -0.61, "ωB97M-V_chemical_potential_less_that_with_no_outer_waters_kJ_per_mol": -40.2}, {"hydrogen_bonds_given_to_the_outer_waters": 0, "hydrogen_bonds_taken_from_them": 8, "ωB97M-V_charge_on_them_e": -0.58, "ωB97M-V_chemical_potential_less_that_with_no_outer_waters_kJ_per_mol": -35.7}, {"hydrogen_bonds_given_to_the_outer_waters": 0, "hydrogen_bonds_taken_from_them": 9, "ωB97M-V_charge_on_them_e": -0.61, "ωB97M-V_chemical_potential_less_that_with_no_outer_waters_kJ_per_mol": -31.8}]}, {"species": "[Fe(C₄H₂O₄)(H₂O)₄]⁺", "spin": "sextet", "spins_tried": ["sextet"], "ωB97M-V_⟨S²⟩": 8.755, "coordination_number": 6, "shape": "octahedral", "opposite_each_other": ["H₂O and H₂O", "H₂O and carboxyl O of C₄H₂O₄", "H₂O and carboxyl O of C₄H₂O₄"], "bonds_to_the_centre": [{"donor": "carboxyl O of C₄H₂O₄", "B3LYP-D4_lengths_Å": [1.906, 1.909], "ωB97M-V_bond_orders": [0.43, 0.42]}, {"donor": "H₂O", "B3LYP-D4_lengths_Å": [2.1, 2.103, 2.115, 2.125], "ωB97M-V_bond_orders": [0.21, 0.22, 0.19, 0.19]}], "ωB97M-V_charges_e": {"Fe": 1.95, "C₄H₂O₄": -1.43, "H₂O, on average": 0.12}, "ωB97M-V_spin_on_the_centre": 4.35, "most_positive_proton": {"on": "O", "ωB97M-V_charge_e": 0.448, "B3LYP-D4_bond_length_Å": 0.973}, "ωB97M-V_levels_eV": {"highest filled": -10.249, "lowest empty": -1.843}, "ωB97M-V_dipole_D": 20.16, "ωB97M-V_SMD_solvation_energy_kJ_per_mol": -450.2, "B3LYP-D4_zero_point_energy_kJ_per_mol": 417.0, "symmetry_number": 2, "searched": {"relaxations by the learned potential": 660, "constitutions ranked by DFT": 93, "forms that DFT began to relax": 20}, "other_forms": [{"form": "[Fe(C₄H₃O₄)(OH)(H₂O)₄]⁺", "spin": "sextet", "shape": "octahedral", "donors": {"carboxyl O of C₄H₃O₄": 1, "H₂O": 4, "OH": 1}, "the_ligands'_movable_protons_are_on": {"carboxyl O": 1}, "free_energy_above_it_with_no_outer_waters_kJ_per_mol": {"ωB97M-V": 3.8, "PBE0-D3(BJ)": 5.7, "r²SCAN-D4": 1.9, "LC-ωPBE-D3(BJ)": 7.1}}, {"form": "[Fe(C₄H₃O₄)(OH)(H₂O)₃]⁺", "spin": "sextet", "shape": "octahedral", "donors": {"carboxyl O of C₄H₃O₄": 2, "OH": 1, "H₂O": 3}, "the_ligands'_movable_protons_are_on": {"carboxyl O": 1}, "free_energy_above_it_with_no_outer_waters_kJ_per_mol": {"ωB97M-V": 6.3, "PBE0-D3(BJ)": 10.6, "r²SCAN-D4": 7.1, "LC-ωPBE-D3(BJ)": 5.7}}], "B3LYP-D4_harmonic_wavenumbers_cm⁻¹": "26 60 64 76 80 86 123 136 142 150 159 167 171 190 195 224 234 266 286 331 346 349 354 361 414 427 439 461 482 583 613 635 653 657 659 695 732 850 857 922 984 1019 1210 1299 1380 1394 1572 1574 1582 1586 1629 1636 1713 3176 3190 3722 3725 3731 3735 3798 3798 3807 3811", "B3LYP-D4_atoms_Å": "Fe 0.000 0.000 0.000; O 0.007 -1.644 0.969; C 0.281 -2.900 0.761; O 0.136 -3.746 1.646; C 0.812 -3.347 -0.565; C 0.485 -2.948 -1.807; C -0.503 -1.918 -2.261; O -0.587 -0.777 -1.638; O -1.194 -2.166 -3.250; H 1.484 -4.206 -0.476; H 0.913 -3.510 -2.643; O -1.922 0.518 0.669; O 0.798 0.910 1.747; O 2.003 -0.049 -0.639; O -0.055 1.948 -0.820; H -2.569 0.723 -0.029; H -2.345 -0.145 1.241; H 0.640 0.430 2.578; H 0.549 1.835 1.914; H 2.286 -0.865 -1.089; H 2.663 0.121 0.055; H 0.766 2.260 -1.239; H -0.357 2.670 -0.243", "forms_compared_with_outer_waters": {"about": "Each is from its own search, and as DFT left it. Their free energies are by ωB97M-V and the learned potential's vibrations, and are unsure by about 10 kJ/mol. ", "forms": [{"form": "[Fe(C₄H₂O₄)(H₂O)₄]⁺", "spin": "sextet", "shape": "octahedral", "donors": {"carboxyl O of C₄H₂O₄": 2, "H₂O": 4}, "free_energy_kJ_per_mol": 0}, {"form": "[Fe(C₄H₃O₄)(OH)(H₂O)₄]⁺", "spin": "sextet", "shape": "octahedral", "donors": {"carboxyl O of C₄H₃O₄": 1, "H₂O": 4, "OH": 1}, "the_ligands'_movable_protons_are_on": {"carboxyl O": 1}, "free_energy_kJ_per_mol": 27}]}, "its_clusters_with_outer_waters": [{"hydrogen_bonds_given_to_the_outer_waters": 7, "hydrogen_bonds_taken_from_them": 4, "ωB97M-V_charge_on_them_e": 0.43, "B3LYP-D4_bonds_to_the_centre_Å": {"carboxyl O of C₄H₂O₄": [1.936, 1.944], "H₂O": [2.041, 2.075, 2.076, 2.127]}, "ωB97M-V_chemical_potential_less_that_with_no_outer_waters_kJ_per_mol": -61.5}], "the_first_cluster's_B3LYP-D4_atoms_Å": "Fe 0.000 0.000 0.000; O -0.287 -1.701 0.897; C -0.126 -2.955 0.669; O -0.634 -3.819 1.409; C 0.716 -3.444 -0.469; C 0.860 -2.988 -1.727; C 0.228 -1.824 -2.421; O -0.105 -0.762 -1.776; O 0.050 -1.912 -3.650; H 1.214 -4.389 -0.231; H 1.463 -3.596 -2.406; O -2.045 0.342 -0.074; O 0.144 0.816 1.959; O 2.059 -0.250 -0.089; O 0.266 1.925 -0.623; H -2.339 0.740 -0.960; H -2.616 -0.469 0.086; H -0.508 0.432 2.626; H -0.008 1.776 1.978; H 2.455 0.169 -0.907; H 2.542 0.087 0.710; H 0.351 2.077 -1.613; H -0.308 2.627 -0.215; O -1.670 -0.049 3.643; H -1.989 -0.962 3.424; H -1.405 -0.075 4.575; O -2.314 4.065 -1.959; H -1.962 4.047 -1.043; H -1.567 4.364 -2.518; O -1.289 3.714 0.638; H -1.864 3.200 1.261; H -0.861 4.406 1.164; O -2.801 1.393 -2.341; H -2.612 2.362 -2.265; H -2.237 1.068 -3.078; O -2.919 1.980 1.981; H -2.698 1.390 1.224; H -2.581 1.474 2.745; O 0.670 2.205 -3.199; H 0.039 1.632 -3.699; H 0.459 3.133 -3.447; O -1.100 0.480 -4.382; H -1.315 0.508 -5.326; H -0.712 -0.415 -4.207; O -2.544 -2.511 2.861; H -1.823 -3.056 2.450; H -3.013 -3.097 3.474; O -3.580 -1.749 0.429; H -3.336 -2.039 1.341; H -4.512 -1.487 0.482; O 2.916 0.781 -2.394; H 2.197 1.359 -2.740; H 3.708 1.339 -2.373; O -0.152 4.809 -3.648; H -0.406 5.066 -4.549; H 0.425 5.524 -3.337; O 2.932 0.540 2.333; H 1.980 0.720 2.477; H 3.367 1.403 2.412"}], "run_times": ["a search by a learned potential (OrbMol-v2, with a cheap continuum), with single points by B3LYP-D4 in C-PCM water in PySCF, 3 runs (3 to 22 atoms): 18 to 140 s each on 8 vCPUs (AMD EPYC, Intel Xeon).", "relaxation of the likeliest forms by B3LYP-D4 in C-PCM water, in PySCF (22 atoms): 554 s on 8 vCPUs (AMD EPYC).", "a search by a learned potential (OrbMol-v2, with a cheap continuum), with single points and forces by B3LYP-D4 in C-PCM water in PySCF (22 atoms): 166 s on 8 vCPUs (AMD EPYC).", "relaxation of the likeliest forms by B3LYP-D4 in C-PCM water, in PySCF, 2 runs (3 to 10 atoms): 17 to 430 s each on 4 vCPUs (AMD EPYC).", "vibrations by B3LYP-D4 in C-PCM water, in PySCF, 2 runs (3 to 10 atoms): 5 to 171 s each on 4 vCPUs (AMD EPYC, Intel Xeon).", "def2-TZVPD single points in PySCF, in four functionals in SMD water, and in ωB97M-V also in C-PCM and a vacuum, 8 runs (3 to 23 atoms): 11 to 1,694 s each on 4 vCPUs (AMD EPYC, Intel Xeon).", "vibrations by B3LYP-D4 in C-PCM water, in PySCF, 4 runs (19 to 26 atoms): 302 to 1,926 s each on 16 vCPUs (AMD EPYC, Intel Xeon).", "a search of outer waters by a learned potential (OrbMol-v2, with a cheap continuum), 8 runs (46 to 62 atoms): 555 to 1,539 s each on 32 vCPUs (AMD EPYC, Intel Xeon).", "relaxation with outer waters by B3LYP-D4 in C-PCM water, in PySCF, 6 runs (46 to 55 atoms): 665 to 1,444 s each on 16 vCPUs (AMD EPYC, Intel Xeon).", "vibrations with outer waters by B3LYP-D4 in C-PCM water, in PySCF, 17 runs (46 to 59 atoms): 1,480 to 3,321 s each on 32 vCPUs (AMD EPYC, Intel Xeon).", "def2-TZVPD single points in PySCF, in three functionals in SMD water, 6 runs (46 to 55 atoms): 734 to 1,897 s each on 16 vCPUs (AMD EPYC, Intel Xeon).", "a search by a learned potential (OrbMol-v2, with a cheap continuum), with single points and forces by B3LYP-D4 in C-PCM water in PySCF, 2 runs (26 atoms): 1,047 to 1,192 s each on 16 vCPUs (AMD EPYC).", "relaxation of the likeliest forms by B3LYP-D4 in C-PCM water, in PySCF, 3 runs (26 atoms): 975 to 8,638 s each on 16 vCPUs (AMD EPYC).", "a search by a learned potential (OrbMol-v2, with a cheap continuum and a closed-shell stand-in for the centre), with single points and forces by B3LYP-D4 in C-PCM water in PySCF (26 atoms): 1,200 s on 16 vCPUs (Intel Xeon).", "def2-TZVPD single points in PySCF, in four functionals in SMD water, and in ωB97M-V also in C-PCM and a vacuum, 6 runs (26 atoms): 1,241 to 3,033 s each on 8 vCPUs (AMD EPYC).", "relaxation with outer waters by B3LYP-D4 in C-PCM water, in PySCF, 2 runs (59 to 62 atoms): 1,900 to 2,372 s each on 32 vCPUs (AMD EPYC, Intel Xeon).", "def2-TZVPD single points in PySCF, in three functionals in SMD water, 2 runs (59 to 62 atoms): 1,833 to 2,603 s each on 32 vCPUs (AMD EPYC, Intel Xeon)."]}